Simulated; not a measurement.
{"formula": "Mg3Zn2Ga3", "space_group": "Cmcm", "property": "plasma frequency and Fermi velocity", "method": {"name": "r²SCAN", "program": "The DFT code and BoltzTraP2 26.3.1", "known_error": "In our tests on 28 metals, its plasma frequencies missed the measured ones by 13% in the median and were mostly too high, most of all in the magnets Fe and FeSn, at 1.7 and 2.6 times the measured."}, "notes": ["BoltzTraP2 interpolated the bands from 2320 irreducible k-points. The sums over the Fermi surface are at 300 K, without spin–orbit coupling. The plasma frequency is Drude's, unscreened. All electrons are taken to have one mean free path λ, which isn't calculated. Correlations that make electrons heavier are left out."], "structure": {"cell": {"a": 4.194, "b": 9.978, "c": 13.857}, "sites": [["Mg", "4c", 0, 0.1485, 0.25], ["Mg", "8f", 0, 0.4246, 0.1158], ["Zn", "8f", 0, 0.2863, 0.6064], ["Ga", "4c", 0, 0.8666, 0.25], ["Ga", "8f", 0, 0.1148, 0.0402]], "relaxed_in": "r²SCAN", "starting_structure": "a calculated one from the Alexandria database"}, "values": {"plasma_frequency_eV": 5.81, "rms_fermi_velocity_1e5_m_per_s": 8.92, "resistivity_times_mean_free_path_1e-16_ohm_m2": 13.9, "lowest_plasma_frequency_eV": 4.82, "highest_plasma_frequency_eV": 6.29, "resistivity_times_mean_free_path_along_best_axis_1e-16_ohm_m2": 11.6, "resistivity_times_mean_free_path_along_worst_axis_1e-16_ohm_m2": 18.3}, "ground_state": {"method": "r²SCAN", "program": "dft", "energy_above_hull_meV_per_atom": 38, "magnetic_order": "none"}, "notes_on_the_results": {"notes": ["The plasma frequency is 6.29 eV along a, 6.20 along c and 4.82 along b, with a root mean square of 5.81. On their own k-mesh, these sums have 0.29 states per eV and atom at the Fermi level.", "The resistivity times λ is 11.6 × 10⁻¹⁶ Ω m² along a, 13.3 along c and 18.3 along b, with a harmonic mean of 13.9."]}, "run_times": {"this_property": ["r²SCAN single point with band energies, 10 runs (16 atoms, 160 k-points): from 14 s (bands at 60 k-points) to 70 s (bands at 1,160 k-points) on 16 vCPUs (AMD EPYC), summing to 6.2 min.", "BoltzTraP2, band interpolation and Boltzmann transport, 5 runs (16 atoms, 8 bands): from 7 s (60 irreducible k-points) to 35 s (2,320 irreducible k-points) on 4 vCPUs (Intel Xeon), summing to 78 s.", "Together these used 1.8 vCPU-hours."]}}